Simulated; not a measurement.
{"formula": "Ba6HfO8", "space_group": "Fm-3m", "property": "electric field gradients and quadrupole couplings", "method": {"name": "r²SCAN", "program": "dft", "known_error": "In our tests on 74 crystals, 83 quadrupole couplings of various elements lay typically 10% from the measured ones, and within 25% four times in five, though small ones can be far off."}, "notes": ["The gradients are for atoms at rest. Vzz is the tensor's principal value of largest size. A coupling is the size of eQVzz/h, for the isotope's tabulated quadrupole moment Q (Stone, IAEA, INDC(NDS)-0833, 2021). A site's number counts its element's sites in the structure's order.", "Spin–orbit coupling is left out, which can move the gradients at and beside Hf. In our tests it moved some heavy elements' by next to nothing, and Bi's in Bi₂Se₃ by over half.", "The remaining notes are on the crystal's structure and ground state.", "The gap in r²SCAN is typically 20 to 30% too narrow, by our tests."], "values": {"sites": {"Ba": {"Vzz_1e21_V_per_m2": 19.2, "asymmetry": 0.66, "isotope": "137Ba", "quadrupole_coupling_size_MHz": 109, "highest_NQR_line_MHz": 58.6}, "Hf": {"Vzz_1e21_V_per_m2": 0.0}, "O1": {"Vzz_1e21_V_per_m2": 0.0}, "O2": {"Vzz_1e21_V_per_m2": 1.57, "asymmetry": 0.0, "Vzz_axis": "along ⟨100⟩ (towards a neighbouring Hf)", "isotope": "17O", "quadrupole_coupling_size_MHz": 0.972, "highest_NQR_line_MHz": 0.292}}}, "structure": {"cell": {"a": 10.761}, "sites": [["Ba", "24d", 0, 0.25, 0.25], ["Hf", "4a", 0, 0, 0], ["O", "8c", 0.25, 0.25, 0.25], ["O", "24e", 0.1992, 0, 0]], "relaxed_in": "r²SCAN", "starting_structure": "a calculated one from the Alexandria database"}, "ground_state": {"method": "r²SCAN", "program": "dft", "energy_above_hull_meV_per_atom": 67, "magnetic_order": "none"}, "notes_on_the_results": {"notes": ["By Löwdin's projections, O2's p orbital along the axis of Vzz holds 1.66 electrons, and the two across it 1.67 each on average. These counts move charge from anions to cations, so they compare only between sites with like neighbours, and to about 0.03 electron. In our tests an imbalance of under 0.2 electron followed the gradient poorly."]}, "run_times": {"this_property": ["r²SCAN single point with electric field gradients (15 atoms, 5×5×5 k-mesh): 8 s on 4 vCPUs (AMD EPYC).", "r²SCAN single point (15 atoms, 5×5×5 k-mesh): 7 s on 4 vCPUs (AMD EPYC).", "Together these used 60 vCPU-seconds."]}}